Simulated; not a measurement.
{"series": "The ions of ZrCl4L (L neutral), in the gas", "what_changes": "the ligand L", "about": "These values are gathered from the members' own records, and the series may have further members that aren't given here. A pair of members is compared in the methods that have both. The methods disagree on it if two put it in opposite orders, each by more than any stated margin, and it's otherwise too close to tell if one is within that margin. Signs are counted likewise. A percentage is null where the mean size is within the margin. Agreement between methods doesn't show that they're right.", "quantities": [{"quantity": "the vertical ionisation energy, in eV", "methods_and_checks": ["Single points in PySCF, in a triple-zeta basis with diffuse functions (quadruple zeta for CCSD(T)), on ωB97X-D3(BJ) structures, with a shared spin–orbit shift and, unless the value is vertical, zero-point energy. A member may never have been made. The check that follows covers only the members that are marked as within it. On 24 measured vertical ionisation energies of transition metals' compounds (d⁰ and d¹⁰ halides and oxides, metallocenes and two carbonyls), ωB97M-V is off by a mean of 0.22 eV (2.3%), which passes the limit of 5% that was set beforehand, as do its trends."], "members": [{"member": "ZrCl4(C2H4) (L = C2H4, ethylene)", "ωB97M-V": 10.83, "PBE0-D3(BJ)": 10.45, "r²SCAN-D4": 10.19, "B2GP-PLYP-D3(BJ)": 10.82, "CCSD(T)": 11.01}, {"member": "ZrCl4(CO) (L = CO, carbonyl)", "ωB97M-V": 11.59, "PBE0-D3(BJ)": 11.15, "r²SCAN-D4": 10.85, "B2GP-PLYP-D3(BJ)": 11.54, "CCSD(T)": 11.62}, {"member": "ZrCl4(PH3) (L = PH3, phosphine)", "ωB97M-V": 10.53, "PBE0-D3(BJ)": 10.16, "r²SCAN-D4": 9.92, "B2GP-PLYP-D3(BJ)": 10.4, "CCSD(T)": 10.61}, {"member": "ZrCl4(PMe3) (L = PMe3, trimethylphosphine)", "ωB97M-V": 9.45, "PBE0-D3(BJ)": 9.15, "r²SCAN-D4": 8.94, "B2GP-PLYP-D3(BJ)": 9.35}, {"member": "ZrCl4(AsH3) (L = AsH3, arsine)", "ωB97M-V": 10.43, "PBE0-D3(BJ)": 10.1, "r²SCAN-D4": 9.89, "B2GP-PLYP-D3(BJ)": 10.32, "CCSD(T)": 10.49}, {"member": "ZrCl4(NH3) (L = NH3, ammine)", "ωB97M-V": 11.12, "PBE0-D3(BJ)": 10.69, "r²SCAN-D4": 10.4, "B2GP-PLYP-D3(BJ)": 11.08, "CCSD(T)": 11.17}, {"member": "ZrCl4(NHMe2) (L = NHMe2, dimethylamine)", "ωB97M-V": 10.89, "PBE0-D3(BJ)": 10.41, "r²SCAN-D4": 10.06, "B2GP-PLYP-D3(BJ)": 10.83}, {"member": "ZrCl4(NMe3) (L = NMe3, trimethylamine)", "ωB97M-V": 10.64, "PBE0-D3(BJ)": 10.21, "r²SCAN-D4": 9.87, "B2GP-PLYP-D3(BJ)": 10.57}, {"member": "ZrCl4(py) (L = py, pyridine)", "ωB97M-V": 10.46, "PBE0-D3(BJ)": 9.97, "r²SCAN-D4": 9.65, "B2GP-PLYP-D3(BJ)": 10.55}, {"member": "ZrCl4(NCMe) (L = NCMe, acetonitrile)", "ωB97M-V": 10.78, "PBE0-D3(BJ)": 10.33, "r²SCAN-D4": 10.03, "B2GP-PLYP-D3(BJ)": 10.74, "CCSD(T)": 10.85}, {"member": "ZrCl4(OH2) (L = OH2, aqua)", "ωB97M-V": 11.27, "PBE0-D3(BJ)": 10.85, "r²SCAN-D4": 10.56, "B2GP-PLYP-D3(BJ)": 11.23, "CCSD(T)": 11.32}, {"member": "ZrCl4(OMe2) (L = OMe2, dimethyl ether)", "ωB97M-V": 10.97, "PBE0-D3(BJ)": 10.52, "r²SCAN-D4": 10.14, "B2GP-PLYP-D3(BJ)": 10.91}, {"member": "ZrCl4(thf) (L = thf, tetrahydrofuran)", "ωB97M-V": 10.84, "PBE0-D3(BJ)": 10.26, "r²SCAN-D4": 9.85, "B2GP-PLYP-D3(BJ)": 10.78}, {"member": "ZrCl4(SMe2) (L = SMe2, dimethyl sulfide)", "ωB97M-V": 10.0, "PBE0-D3(BJ)": 9.7, "r²SCAN-D4": 9.48, "B2GP-PLYP-D3(BJ)": 9.93}], "agreement": {"margin": 0.05, "all methods": {"on_each_member's_sign": {"agree": 14, "disagree": 0}, "on_each_pair's_order": {"agree": 75, "disagree": 5, "too_close_to_tell": 11}}, "PBE0-D3(BJ) against ωB97M-V": {"on_each_member's_sign": {"agree": 14, "disagree": 0}, "on_each_pair's_order": {"agree": 83, "disagree": 1, "too_close_to_tell": 7}, "mean_difference": -0.418, "mean_absolute_difference_as_percent_of_the_mean_size": 3.9, "mean_absolute_difference_in_changes_between_members_as_percent_of_their_mean_size": 14.9}, "r²SCAN-D4 against ωB97M-V": {"on_each_member's_sign": {"agree": 14, "disagree": 0}, "on_each_pair's_order": {"agree": 77, "disagree": 3, "too_close_to_tell": 11}, "mean_difference": -0.712, "mean_absolute_difference_as_percent_of_the_mean_size": 6.7, "mean_absolute_difference_in_changes_between_members_as_percent_of_their_mean_size": 26.7}, "B2GP-PLYP-D3(BJ) against ωB97M-V": {"on_each_member's_sign": {"agree": 14, "disagree": 0}, "on_each_pair's_order": {"agree": 83, "disagree": 1, "too_close_to_tell": 7}, "mean_difference": -0.0536, "mean_absolute_difference_as_percent_of_the_mean_size": 0.6, "mean_absolute_difference_in_changes_between_members_as_percent_of_their_mean_size": 9.1}, "CCSD(T) against ωB97M-V": {"on_each_member's_sign": {"agree": 7, "disagree": 0}, "on_each_pair's_order": {"agree": 20, "disagree": 0, "too_close_to_tell": 1}, "mean_difference": 0.0743, "mean_absolute_difference_as_percent_of_the_mean_size": 0.7, "mean_absolute_difference_in_changes_between_members_as_percent_of_their_mean_size": 10.0}}}, {"quantity": "the adiabatic ionisation energy, in eV", "methods_and_checks": ["Single points in PySCF, in a triple-zeta basis with diffuse functions (quadruple zeta for CCSD(T)), on ωB97X-D3(BJ) structures, with a shared spin–orbit shift and, unless the value is vertical, zero-point energy. A member may never have been made. Each ion has the lowest form that any start reached. Other isomers weren't searched for, and may lie lower. The check that follows covers only the members that are marked as within it. On 23 measured adiabatic ionisation energies of transition metals' compounds (small oxides, carbonyls, Cp compounds and three monofluorides), ωB97M-V is off by a mean of 0.22 eV (2.9%), which passes the limit of 5% that was set beforehand, as do its trends."], "members": [{"member": "ZrCl4(C2H4) (L = C2H4, ethylene)", "note": "ZrCl4(C2H4)⁺ has 2 stretched or broken Zr–C bonds (3.93, 4.23 Å). Without the long bonds, its pieces are ZrCl4 (Hirshfeld charge +0.43) and C2H4 (Hirshfeld charge +0.57). They share the spin, and are closest at Cl and C (2.38 Å). DFT tends to favour such a sharing of the charge falsely. So this value isn't comparable with an intact ion's.", "ωB97M-V": 9.75, "PBE0-D3(BJ)": 9.56, "r²SCAN-D4": 9.47, "B2GP-PLYP-D3(BJ)": 9.78, "CCSD(T)": 9.93}, {"member": "ZrCl4(CO) (L = CO, carbonyl)", "ωB97M-V": 10.59, "PBE0-D3(BJ)": 10.39, "r²SCAN-D4": 10.35, "B2GP-PLYP-D3(BJ)": 10.54, "CCSD(T)": 10.65}, {"member": "ZrCl4(PH3) (L = PH3, phosphine)", "note": "ZrCl4(PH3)⁺ has 1 stretched or broken Zr–P bond (3.91 Å). Without the long bond, its pieces are ZrCl4 (Hirshfeld charge +0.37) and PH3 (Hirshfeld charge +0.63). They share the spin, and are closest at Cl and P (2.67 Å). DFT tends to favour such a sharing of the charge falsely. So this value isn't comparable with an intact ion's.", "ωB97M-V": 9.57, "PBE0-D3(BJ)": 9.42, "r²SCAN-D4": 9.33, "B2GP-PLYP-D3(BJ)": 9.57, "CCSD(T)": 9.65}, {"member": "ZrCl4(PMe3) (L = PMe3, trimethylphosphine)", "ωB97M-V": 8.46, "PBE0-D3(BJ)": 8.28, "r²SCAN-D4": 8.17, "B2GP-PLYP-D3(BJ)": 8.45}, {"member": "ZrCl4(AsH3) (L = AsH3, arsine)", "note": "ZrCl4(AsH3)⁺ has 1 stretched or broken Zr–As bond (3.98 Å). Without the long bond, its pieces are ZrCl4 (Hirshfeld charge +0.33) and AsH3 (Hirshfeld charge +0.67). They share the spin, and are closest at Cl and As (2.80 Å). DFT tends to favour such a sharing of the charge falsely. So this value isn't comparable with an intact ion's.", "ωB97M-V": 9.42, "PBE0-D3(BJ)": 9.33, "r²SCAN-D4": 9.28, "B2GP-PLYP-D3(BJ)": 9.48, "CCSD(T)": 9.48}, {"member": "ZrCl4(NH3) (L = NH3, ammine)", "ωB97M-V": 10.02, "PBE0-D3(BJ)": 9.81, "r²SCAN-D4": 9.78, "B2GP-PLYP-D3(BJ)": 10.0, "CCSD(T)": 10.11}, {"member": "ZrCl4(NHMe2) (L = NHMe2, dimethylamine)", "note": "ZrCl4(NHMe2)⁺ has 1 stretched or broken Zr–N bond (4.23 Å). Without the long bond, its pieces are ZrCl4 (Hirshfeld charge +0.15) and C2H7N (Hirshfeld charge +0.85). So this value isn't comparable with an intact ion's.", "ωB97M-V": 8.92, "PBE0-D3(BJ)": 8.68, "r²SCAN-D4": 8.58, "B2GP-PLYP-D3(BJ)": 8.94}, {"member": "ZrCl4(NMe3) (L = NMe3, trimethylamine)", "note": "ZrCl4(NMe3)⁺ has 1 stretched or broken Zr–N bond (4.17 Å). Without the long bond, its pieces are ZrCl4 (Hirshfeld charge +0.10) and C3H9N (Hirshfeld charge +0.90). So this value isn't comparable with an intact ion's.", "ωB97M-V": 8.48, "PBE0-D3(BJ)": 8.23, "r²SCAN-D4": 8.14, "B2GP-PLYP-D3(BJ)": 8.54}, {"member": "ZrCl4(py) (L = py, pyridine)", "ωB97M-V": 9.54, "PBE0-D3(BJ)": 9.32, "r²SCAN-D4": 9.29, "B2GP-PLYP-D3(BJ)": 9.49}, {"member": "ZrCl4(NCMe) (L = NCMe, acetonitrile)", "ωB97M-V": 9.65, "PBE0-D3(BJ)": 9.44, "r²SCAN-D4": 9.4, "B2GP-PLYP-D3(BJ)": 9.63, "CCSD(T)": 9.76}, {"member": "ZrCl4(OH2) (L = OH2, aqua)", "ωB97M-V": 10.17, "PBE0-D3(BJ)": 9.98, "r²SCAN-D4": 9.95, "B2GP-PLYP-D3(BJ)": 10.15, "CCSD(T)": 10.26}, {"member": "ZrCl4(OMe2) (L = OMe2, dimethyl ether)", "ωB97M-V": 9.81, "PBE0-D3(BJ)": 9.62, "r²SCAN-D4": 9.58, "B2GP-PLYP-D3(BJ)": 9.76}, {"member": "ZrCl4(thf) (L = thf, tetrahydrofuran)", "ωB97M-V": 9.65, "PBE0-D3(BJ)": 9.44, "r²SCAN-D4": 9.4, "B2GP-PLYP-D3(BJ)": 9.6}, {"member": "ZrCl4(SMe2) (L = SMe2, dimethyl sulfide)", "note": "ZrCl4(SMe2)⁺ has 1 stretched or broken Zr–S bond (4.15 Å). Without the long bond, its pieces are ZrCl4 (Hirshfeld charge +0.18) and C2H6S (Hirshfeld charge +0.82). So this value isn't comparable with an intact ion's.", "ωB97M-V": 8.97, "PBE0-D3(BJ)": 8.81, "r²SCAN-D4": 8.71, "B2GP-PLYP-D3(BJ)": 9.01}], "agreement": {"margin": 0.05, "all methods": {"on_each_member's_sign": {"agree": 14, "disagree": 0}, "on_each_pair's_order": {"agree": 82, "disagree": 0, "too_close_to_tell": 9}}, "PBE0-D3(BJ) against ωB97M-V": {"on_each_member's_sign": {"agree": 14, "disagree": 0}, "on_each_pair's_order": {"agree": 84, "disagree": 0, "too_close_to_tell": 7}, "mean_difference": -0.192, "mean_absolute_difference_as_percent_of_the_mean_size": 2.0, "mean_absolute_difference_in_changes_between_members_as_percent_of_their_mean_size": 6.2}, "r²SCAN-D4 against ωB97M-V": {"on_each_member's_sign": {"agree": 14, "disagree": 0}, "on_each_pair's_order": {"agree": 85, "disagree": 0, "too_close_to_tell": 6}, "mean_difference": -0.255, "mean_absolute_difference_as_percent_of_the_mean_size": 2.7, "mean_absolute_difference_in_changes_between_members_as_percent_of_their_mean_size": 7.6}, "B2GP-PLYP-D3(BJ) against ωB97M-V": {"on_each_member's_sign": {"agree": 14, "disagree": 0}, "on_each_pair's_order": {"agree": 84, "disagree": 0, "too_close_to_tell": 7}, "mean_difference": -0.00429, "mean_absolute_difference_as_percent_of_the_mean_size": 0.4, "mean_absolute_difference_in_changes_between_members_as_percent_of_their_mean_size": 6.7}, "CCSD(T) against ωB97M-V": {"on_each_member's_sign": {"agree": 7, "disagree": 0}, "on_each_pair's_order": {"agree": 21, "disagree": 0}, "mean_difference": 0.0957, "mean_absolute_difference_as_percent_of_the_mean_size": 1.0, "mean_absolute_difference_in_changes_between_members_as_percent_of_their_mean_size": 9.3}}}, {"quantity": "the adiabatic electron affinity, in eV", "methods_and_checks": ["Single points in PySCF, in a triple-zeta basis with diffuse functions (quadruple zeta for CCSD(T)), on ωB97X-D3(BJ) structures, with a shared spin–orbit shift and, unless the value is vertical, zero-point energy. A member may never have been made. Each ion has the lowest form that any start reached. Other isomers weren't searched for, and may lie lower. The check that follows covers only the members that are marked as within it. On 36 measured adiabatic electron affinities of transition metals' compounds (mostly oxides and carbonyls, with only two halides), ωB97M-V is off by a mean of 0.20 eV (9.8%), which passes the limit of 12% that was set beforehand, as do its trends."], "members": [{"member": "ZrCl4(C2H4) (L = C2H4, ethylene)", "ωB97M-V": 2.06, "PBE0-D3(BJ)": 2.09, "r²SCAN-D4": 2.12, "B2GP-PLYP-D3(BJ)": 2.0, "CCSD(T)": 2.02}, {"member": "ZrCl4(CO) (L = CO, carbonyl)", "ωB97M-V": 2.02, "PBE0-D3(BJ)": 2.15, "r²SCAN-D4": 2.2, "B2GP-PLYP-D3(BJ)": 1.96, "CCSD(T)": 1.91}, {"member": "ZrCl4(PH3) (L = PH3, phosphine)", "ωB97M-V": 1.61, "PBE0-D3(BJ)": 1.49, "r²SCAN-D4": 1.44, "B2GP-PLYP-D3(BJ)": 1.41, "CCSD(T)": 1.47}, {"member": "ZrCl4(PMe3) (L = PMe3, trimethylphosphine)", "ωB97M-V": 1.42, "PBE0-D3(BJ)": 1.28, "r²SCAN-D4": 1.22, "B2GP-PLYP-D3(BJ)": 1.21}, {"member": "ZrCl4(AsH3) (L = AsH3, arsine)", "ωB97M-V": 1.64, "PBE0-D3(BJ)": 1.52, "r²SCAN-D4": 1.46, "B2GP-PLYP-D3(BJ)": 1.44, "CCSD(T)": 1.5}, {"member": "ZrCl4(NH3) (L = NH3, ammine)", "ωB97M-V": 1.35, "PBE0-D3(BJ)": 1.23, "r²SCAN-D4": 1.13, "B2GP-PLYP-D3(BJ)": 1.16, "CCSD(T)": 1.23}, {"member": "ZrCl4(NHMe2) (L = NHMe2, dimethylamine)", "ωB97M-V": 1.35, "PBE0-D3(BJ)": 1.2, "r²SCAN-D4": 1.1, "B2GP-PLYP-D3(BJ)": 1.12}, {"member": "ZrCl4(NMe3) (L = NMe3, trimethylamine)", "ωB97M-V": 1.33, "PBE0-D3(BJ)": 1.19, "r²SCAN-D4": 1.09, "B2GP-PLYP-D3(BJ)": 1.1}, {"member": "ZrCl4(py) (L = py, pyridine)", "ωB97M-V": 1.44, "PBE0-D3(BJ)": 1.57, "r²SCAN-D4": 1.66, "B2GP-PLYP-D3(BJ)": 1.36}, {"member": "ZrCl4(NCMe) (L = NCMe, acetonitrile)", "note": "ZrCl4(NCMe)⁻ has 1 new Zr–C contact at a bonding distance (2.32 Å). So this value isn't comparable with an intact ion's.", "ωB97M-V": 1.42, "PBE0-D3(BJ)": 1.51, "r²SCAN-D4": 1.54, "B2GP-PLYP-D3(BJ)": 1.34, "CCSD(T)": 1.36}, {"member": "ZrCl4(OH2) (L = OH2, aqua)", "ωB97M-V": 1.53, "PBE0-D3(BJ)": 1.42, "r²SCAN-D4": 1.34, "B2GP-PLYP-D3(BJ)": 1.34, "CCSD(T)": 1.4}, {"member": "ZrCl4(OMe2) (L = OMe2, dimethyl ether)", "ωB97M-V": 1.39, "PBE0-D3(BJ)": 1.25, "r²SCAN-D4": 1.14, "B2GP-PLYP-D3(BJ)": 1.16}, {"member": "ZrCl4(thf) (L = thf, tetrahydrofuran)", "ωB97M-V": 1.26, "PBE0-D3(BJ)": 1.12, "r²SCAN-D4": 1.02, "B2GP-PLYP-D3(BJ)": 1.04}, {"member": "ZrCl4(SMe2) (L = SMe2, dimethyl sulfide)", "ωB97M-V": 1.46, "PBE0-D3(BJ)": 1.31, "r²SCAN-D4": 1.23, "B2GP-PLYP-D3(BJ)": 1.24}], "agreement": {"margin": 0.05, "all methods": {"on_each_member's_sign": {"agree": 14, "disagree": 0}, "on_each_pair's_order": {"agree": 67, "disagree": 7, "too_close_to_tell": 17}}, "PBE0-D3(BJ) against ωB97M-V": {"on_each_member's_sign": {"agree": 14, "disagree": 0}, "on_each_pair's_order": {"agree": 68, "disagree": 3, "too_close_to_tell": 20}, "mean_difference": -0.0679, "mean_absolute_difference_as_percent_of_the_mean_size": 8.0, "mean_absolute_difference_in_changes_between_members_as_percent_of_their_mean_size": 43.8}, "r²SCAN-D4 against ωB97M-V": {"on_each_member's_sign": {"agree": 14, "disagree": 0}, "on_each_pair's_order": {"agree": 68, "disagree": 6, "too_close_to_tell": 17}, "mean_difference": -0.114, "mean_absolute_difference_as_percent_of_the_mean_size": 12.9, "mean_absolute_difference_in_changes_between_members_as_percent_of_their_mean_size": 71.4}, "B2GP-PLYP-D3(BJ) against ωB97M-V": {"on_each_member's_sign": {"agree": 14, "disagree": 0}, "on_each_pair's_order": {"agree": 71, "disagree": 0, "too_close_to_tell": 20}, "mean_difference": -0.171, "mean_absolute_difference_as_percent_of_the_mean_size": 11.3, "mean_absolute_difference_in_changes_between_members_as_percent_of_their_mean_size": 28.5}, "CCSD(T) against ωB97M-V": {"on_each_member's_sign": {"agree": 7, "disagree": 0}, "on_each_pair's_order": {"agree": 18, "disagree": 0, "too_close_to_tell": 3}, "mean_difference": -0.106, "mean_absolute_difference_as_percent_of_the_mean_size": 6.4, "mean_absolute_difference_in_changes_between_members_as_percent_of_their_mean_size": 14.0}}}, {"quantity": "the peak of the total cross section for ionisation by electrons, in Å²", "methods_and_checks": ["The binary-encounter-Bethe (BEB) model, on PySCF's Hartree–Fock orbitals with its threshold moved to DFT's ionisation energy, or on G₀W₀'s levels from ωB97X-D3(BJ). Both have core potentials beyond Ne. On 1 measured peak cross section of a transition metal's compound, BEB on Hartree–Fock's levels is off by 0.30 Å² (2.0%), but that is too few to judge."], "members": [{"member": "ZrCl4(C2H4) (L = C2H4, ethylene)", "BEB on Hartree–Fock's levels": 20.2, "BEB on G₀W₀'s levels": 23.1}, {"member": "ZrCl4(CO) (L = CO, carbonyl)", "BEB on Hartree–Fock's levels": 17.7, "BEB on G₀W₀'s levels": 20.3}, {"member": "ZrCl4(PH3) (L = PH3, phosphine)", "BEB on Hartree–Fock's levels": 19.9, "BEB on G₀W₀'s levels": 22.9}, {"member": "ZrCl4(PMe3) (L = PMe3, trimethylphosphine)", "BEB on Hartree–Fock's levels": 27.2, "BEB on G₀W₀'s levels": 31.3}, {"member": "ZrCl4(AsH3) (L = AsH3, arsine)", "BEB on Hartree–Fock's levels": 20.2, "BEB on G₀W₀'s levels": 23.1}, {"member": "ZrCl4(NH3) (L = NH3, ammine)", "BEB on Hartree–Fock's levels": 18.7, "BEB on G₀W₀'s levels": 21.2}, {"member": "ZrCl4(NHMe2) (L = NHMe2, dimethylamine)", "BEB on Hartree–Fock's levels": 23.2, "BEB on G₀W₀'s levels": 26.5}, {"member": "ZrCl4(NMe3) (L = NMe3, trimethylamine)", "BEB on Hartree–Fock's levels": 25.3, "BEB on G₀W₀'s levels": 29.1}, {"member": "ZrCl4(py) (L = py, pyridine)", "BEB on Hartree–Fock's levels": 26.6, "BEB on G₀W₀'s levels": 31.0}, {"member": "ZrCl4(NCMe) (L = NCMe, acetonitrile)", "BEB on Hartree–Fock's levels": 21.8, "BEB on G₀W₀'s levels": 24.8}, {"member": "ZrCl4(OH2) (L = OH2, aqua)", "BEB on Hartree–Fock's levels": 17.9, "BEB on G₀W₀'s levels": 20.3}, {"member": "ZrCl4(OMe2) (L = OMe2, dimethyl ether)", "BEB on Hartree–Fock's levels": 22.4, "BEB on G₀W₀'s levels": 25.5}, {"member": "ZrCl4(thf) (L = thf, tetrahydrofuran)", "BEB on Hartree–Fock's levels": 26.2, "BEB on G₀W₀'s levels": 30.1}, {"member": "ZrCl4(SMe2) (L = SMe2, dimethyl sulfide)", "BEB on Hartree–Fock's levels": 24.3, "BEB on G₀W₀'s levels": 28.0}], "agreement": {"BEB on G₀W₀'s levels against BEB on Hartree–Fock's levels": {"on_each_member's_sign": {"agree": 14, "disagree": 0}, "on_each_pair's_order": {"agree": 89, "disagree": 0, "too_close_to_tell": 2}, "mean_difference": 3.26, "mean_absolute_difference_as_percent_of_the_mean_size": 14.6, "mean_absolute_difference_in_changes_between_members_as_percent_of_their_mean_size": 18.8}}}, {"quantity": "the mean static electronic polarisability, in Å³", "methods_and_checks": ["ωB97M-V without its VV10 term, in PySCF, with all electrons in x2c-TZVPPall and diffuse functions. The polarisability is the electronic part alone, from the dipole in small static fields. The check that follows covers only the members that are marked as within it. On 16 measured polarisabilities (of hydrides, halides, three metallocenes and OsO4), ωB97M-V is off by a mean of 0.31 Å³ (3.6%), which passes the limit of 6% that was set beforehand, as do its trends."], "members": [{"member": "ZrCl4(C2H4) (L = C2H4, ethylene)", "ωB97M-V": 18.2}, {"member": "ZrCl4(CO) (L = CO, carbonyl)", "ωB97M-V": 16.4}, {"member": "ZrCl4(PH3) (L = PH3, phosphine)", "ωB97M-V": 18.9}, {"member": "ZrCl4(PMe3) (L = PMe3, trimethylphosphine)", "ωB97M-V": 24.1}, {"member": "ZrCl4(AsH3) (L = AsH3, arsine)", "ωB97M-V": 19.6}, {"member": "ZrCl4(NH3) (L = NH3, ammine)", "ωB97M-V": 16.3}, {"member": "ZrCl4(NHMe2) (L = NHMe2, dimethylamine)", "ωB97M-V": 19.6}, {"member": "ZrCl4(NMe3) (L = NMe3, trimethylamine)", "ωB97M-V": 21.2}, {"member": "ZrCl4(py) (L = py, pyridine)", "ωB97M-V": 24.0}, {"member": "ZrCl4(NCMe) (L = NCMe, acetonitrile)", "ωB97M-V": 19.2}, {"member": "ZrCl4(OH2) (L = OH2, aqua)", "ωB97M-V": 15.7}, {"member": "ZrCl4(OMe2) (L = OMe2, dimethyl ether)", "ωB97M-V": 19.0}, {"member": "ZrCl4(thf) (L = thf, tetrahydrofuran)", "ωB97M-V": 21.8}, {"member": "ZrCl4(SMe2) (L = SMe2, dimethyl sulfide)", "ωB97M-V": 21.5}]}]}